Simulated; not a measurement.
{"formula": "CsFe(SO4)2", "space_group": "P-3", "property": "dielectric response", "method": {"name": "r²SCAN+U (U = 2.5 eV on Fe) finite displacements for the vibrations and the Born charges, by forces and Berry phases, and HSE06 perturbation theory for the electronic permittivity, at 0 K, in its magnetic order and averaged over that order's domains", "program": "dft", "known_error": "In our tests of this method on magnetic insulators in which HSE06 gave a value, most of them with a U, the electronic permittivity was typically 5% from the measured one (12 crystals, whose mean errors reached 10%), and the static one typically 7% (15, many measured at room temperature, whose mean errors reached 21%)."}, "notes": ["Perturbation theory here doesn't take r²SCAN with spin, so the electronic permittivity is HSE06's, on the same structure.", "The indices and the reflectance, at normal incidence, hold well below the gap and above the vibrations, and the polarisability is by Clausius and Mossotti's relation. A single permittivity is a mean over directions, and the single index and the reflectance follow from the mean electronic permittivity. The principal indices are listed lowest first, and the birefringence is their spread.", "Tensors have x along a and y in the plane of a and b, and a Born tensor is that of the atom at its site's listed position, with a row for each direction of the field. An element's sites are numbered in the structure's order.", "The listed frequencies are harmonic, at Γ and transverse, with each degenerate set given once. Stability away from Γ wasn't calculated.", "The remaining notes are on the crystal's structure and ground state.", "In our tests on oxides, the gap in r²SCAN with a U missed measured ones by 0.5 eV on average, and was about as often too wide as too narrow.", "r²SCAN+U can choose the wrong magnetic order, or give one to a crystal that really has none."], "structure": {"cell": {"a": 4.914, "c": 8.817}, "sites": [["Cs", "1a", 0, 0, 0], ["Fe", "1b", 0, 0, 0.5], ["S", "2d", "1/3", "2/3", 0.3095], ["O", "2d", "1/3", "2/3", 0.1446], ["O", "6g", 0.0753, 0.3609, 0.3661]], "relaxed_in": "r²SCAN+U (U = 2.5 eV on Fe)", "starting_structure": "a calculated one from the Materials Project"}, "values": {"static_permittivity": 7.7, "electronic_permittivity": 2.73, "ionic_permittivity": 4.98, "refractive_index": 1.65, "principal_refractive_indices": [1.615, 1.668, 1.668], "birefringence": 0.053, "reflectance_below_the_gap": 0.06, "electronic_polarisability_Å3_per_formula_unit": 16.1, "static_permittivity_tensor": [[8.08, 0, 0], [0, 8.08, 0], [0, 0, 6.95]], "electronic_permittivity_tensor": [[2.78, 0, 0], [0, 2.78, 0], [0, 0, 2.61]], "born_charges_e": [{"site": "Cs", "mean": 1.39, "tensor": [[1.3, 0.01, 0], [-0.01, 1.3, 0], [0, 0, 1.58]]}, {"site": "Fe", "mean": 3.95, "tensor": [[4.4, 0.79, 0], [-0.79, 4.4, 0], [0, 0, 3.06]]}, {"site": "S", "mean": 4.22, "tensor": [[4.48, -0.91, 0], [0.91, 4.48, 0], [0, 0, 3.71]]}, {"site": "O1", "mean": -1.53, "tensor": [[-1.16, 0.12, 0], [-0.12, -1.16, 0], [0, 0, -2.28]]}, {"site": "O2", "mean": -1.79, "tensor": [[-1.08, -0.09, 0.04], [-0.35, -3.03, 1.03], [0.06, 0.71, -1.25]]}], "infrared_active_frequencies_cm-1": [65, 66, 149, 206, 243, 368, 433, 564, 639, 1021, 1033, 1187], "permittivity_that_each_adds": [0.44, 1.06, 0.2, 0.06, 2.26, 0.15, 0.07, 0.04, 0.06, 0.02, 0.5, 0.11], "other_optical_frequencies_cm-1": [108, 182, 182, 298, 448, 576, 627, 1028, 1034, 1265], "highest_polar_longitudinal_frequency_cm-1": 1267}, "ground_state": {"method": "r²SCAN+U", "program": "dft", "energy_above_hull_meV_per_atom": 0, "magnetic_order": "antiferromagnetic"}, "notes_on_the_results": {"notes": ["Of the 4.98 that the ions add to the mean permittivity, 2.26 comes from the vibration at 243 cm⁻¹ (kinetic energy 64% Fe and 32% O), 1.06 from that at 66 cm⁻¹ (65% Cs and 22% O) and 0.50 from that at 1033 cm⁻¹ (59% O and 40% S). The lowest vibration that adds 0.1 or more is at 65 cm⁻¹ (61% Cs and 22% O), and adds 0.44. The polar vibrations' mean frequency, weighted by what each adds and taken over inverse squares, is 111 cm⁻¹.", "The lowest optical vibration's kinetic energy is 61% Cs and 22% O, and the highest one's 56% O and 44% S.", "The structure's symmetry forbids piezoelectricity.", "For comparison, the crystal was relaxed again and calculated wholly in PBEsol, with a U of 3.5 eV on Fe. Its volume there is 0.2% smaller. Its gap on the k-mesh is then 2.04 eV. That gives a mean electronic permittivity of 3.20 and a static one of 9.32, with the lowest vibration at 58 cm⁻¹. That relaxation, and any run in PBEsol with phonons or Berry phases, count in this record's times, but not in its values."]}, "run_times": {"this_property": ["r²SCAN+U finite-difference Γ-point phonons with their ground state (24 atoms, 48 k-points, spin-polarised): 8.0 min on 16 vCPUs (AMD EPYC).", "r²SCAN+U single point with Berry-phase polarisation, 37 runs (24 atoms, 72 k-points, spin-polarised): 11 to 32 s each on 16 vCPUs (AMD EPYC), summing to 16 min.", "HSE06 single point (24 atoms, 12 k-points, spin-polarised): 31 s on 16 vCPUs (AMD EPYC).", "HSE06 DFPT permittivity and Born charges with their ground state (24 atoms, 12 k-points, further k-points of its own for the field's response, spin-polarised): 3.3 min on 32 vCPUs (AMD EPYC).", "PBEsol+U single point, 2 runs (24 atoms, spin-polarised): 10 s (36 k-points) and 23 s (128 k-points) on 16 vCPUs (AMD EPYC).", "PBEsol+U relaxation (24 atoms, 36 k-points, spin-polarised, 6 steps): 17 s on 16 vCPUs (AMD EPYC).", "PBEsol+U single point with band energies, 2 runs (24 atoms, 128 k-points, spin-polarised): 21 s (bands at 14 k-points) and 41 s (bands at 108 k-points) on 16 vCPUs (AMD EPYC).", "PBEsol+U DFPT Γ-point phonons, permittivity and Born charges with their ground state (24 atoms, 48 k-points, further k-points of its own for the field's response, spin-polarised): 2.5 min on 16 vCPUs (AMD EPYC).", "Together these used 9.3 vCPU-hours."]}}